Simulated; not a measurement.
{"formula": "Ba2Sr3As4", "space_group": "P2_1/c", "property": "point defect", "of": {"defect": "P on As's site", "site": ["As", "4e", 0.3954, 0.5349, 0.6785]}, "method": {"name": "HSE06 supercell at one k-point, with the atoms held where r²SCAN+rVV10 left them after a search in PBEsol, and corrected for its size", "program": "VASP 6.6.1, with our DFT code for the band gap and the permittivities, and pydefect 0.10.1 for the correction", "known_error": "This sort of defect wasn't checked systematically, but donors' levels deeper than 0.1 eV were 0.3 eV from measured ones on average, and anion vacancies' 0.5 eV."}, "notes": ["An electron that might trap itself beside it wasn't sought. Only the nearest neighbours are listed, so longer bonds may be left out."], "caution": "Some of these results are doubtful; see the notes after them.", "structure": {"cell": {"a": 8.911, "b": 8.352, "c": 8.284, "beta": 114.13}, "sites": [["Ba", "4e", 0.3058, 0.1785, 0.4529], ["Sr", "2a", 0, 0, 0], ["Sr", "4e", 0.2854, 0.6516, 0.288], ["As", "4e", 0.003, 0.1085, 0.6097], ["As", "4e", 0.3954, 0.5349, 0.6785]], "relaxed_in": "r²SCAN+rVV10", "starting_structure": "a guess, made by putting other elements into another crystal's structure, and relaxing or resizing it with learned potentials"}, "values": {"host_band_gap_eV": 1.29, "stable_charges": null, "transition_levels": [{"charges": "0/-2", "above_valence_band_eV": null, "below_conduction_band_eV": null}]}, "ground_state": {"method": "r²SCAN+rVV10", "program": "our DFT code", "energy_above_hull_meV_per_atom": 0, "magnetic_order": "none"}, "notes_on_the_results": {"notes": ["Charges from +2 to −2 were calculated, in a supercell of 54 atoms whose images lie 11.8 Å apart. There, at one k-point, VASP relaxed 16 defect structures with PBEsol, and then, with r²SCAN+rVV10, the best at each charge that the defect held. A relaxation stops, often at its first step in the second functional, once it is predicted to gain under 4 meV more in the first or 8 meV in the second, and that gain is counted. One that runs out of steps may have up to 50 meV left. The size correction (after Kumagai and Oba) uses a static permittivity of 18 to 21 by axis. Of two sites it is on the one that is lowest at a charge of 0, by 0.04 eV in PBEsol. Its other charges were started only there, and on another site its levels may differ.", "VASP then ran HSE06 on three of the defect's structures and on the perfect cell, with the atoms held. Those are the states that were stable in r²SCAN or might become so, and the hybrid hasn't tested any other charge. The valence-band top is the perfect cell's highest level, moved by r²SCAN's step from its k-point to the true top, and the gap of 1.3 eV is HSE06's by our DFT code.", "The study in r²SCAN has these doubts. At a charge of −2, but for the move of the conduction-band bottom to HSE06's, electrons are bound hardly more deeply than in the perfect crystal, if at all, and may lie on the host. So that charge isn't counted. Whether a charge more negative than 0 is stable isn't known, since that turns on an energy that this method can't give. The hybrid ran only on its structures, so a level beside a charge of −2 isn't settled here either.", "As the Fermi level rises through the gap, the defect's charge seems to go from 0 to −2. (0/−2) isn't settled: at a charge of −1, its hole might trap itself in so polar a crystal, and no distortion that would trap it was calculated. Whatever that state's energy, the charges 0 and −2 cross 0.92 eV above the valence-band top and 0.37 eV below the conduction-band bottom. The charge of 0 may not be stable at all, since the state at a charge of −1 may lie lower. No positive state was found to be stable in the gap (though the crossing (+2/0) lies only 0.05 eV inside the valence band).", "Counting from the valence-band top, the study from r²SCAN+rVV10's energies, in the same gap, has (0/−2) unsettled at 0.85 eV. Not all of that study's levels are settled.", "At a charge of 0, it has 4 Sr at 3.01 to 3.17 Å and 3 Ba at 3.19 to 3.41 Å, where As had 4 Sr at 3.06 to 3.23 Å and 3 Ba at 3.23 to 3.43 Å. At a charge of −2, it has 4 Sr at 3.01 to 3.20 Å and 3 Ba at 3.19 to 3.40 Å, where As had 4 Sr at 3.06 to 3.23 Å and 3 Ba at 3.23 to 3.43 Å.", "The remaining notes are on the crystal's structure and ground state.", "At its size, the gap in r²SCAN+rVV10 is typically 20 to 40% too narrow, by our tests, and can be under half the real one."]}, "run_times": {"this_property": ["Our DFT code, r²SCAN single point (18 atoms, 16 k-points): 13 s on 4 vCPUs (Intel Xeon).", "Our DFT code, r²SCAN single point (18 atoms, 72 k-points): 20 s on 16 vCPUs (Intel Xeon).", "Our DFT code, r²SCAN single point with band energies, 4 runs (18 atoms, 16 k-points): from 10 s (bands at 20 k-points) to 20 s (bands at 55 k-points) on 16 vCPUs (Intel Xeon), summing to 61 s.", "Our DFT code, r²SCAN single point with band energies, 3 runs (18 atoms): from 24 s (16 k-points, bands at 5 k-points) to 43 s (36 k-points, bands at 4 k-points) on 4 vCPUs (Intel Xeon), summing to 92 s.", "Our DFT code, HSE06 single point with band energies (18 atoms, 36 k-points, bands at 7 k-points): 10 min on 32 vCPUs (Intel Xeon).", "Our DFT code, r²SCAN DFPT Γ-point phonons, permittivity and Born charges with their ground state (18 atoms, 40 k-points, 192-point k-mesh for the field's response in a reduced basis): 27 min on 16 vCPUs (Intel Xeon).", "pydefect, finite-size charge corrections, 19 runs: 2 to 3 s each on 4 vCPUs (AMD EPYC), summing to 40 s.", "Its runs, timed or not, include those on the perfect crystal, and the semilocal search for the defect's structures."]}}